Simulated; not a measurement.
{"title": "Te in place of Si, by its depth in Si(001)-2×1, strained by +1.5% in its plane", "sort": "surface segregation", "process": "epitaxy on Si from the vapour, or its doping, pretreatment or contamination", "equation": "Te (deep) + Si (shallow) → Te (shallow) + Si (deep)", "surface": "Si(001)-2×1, strained by +1.5% in its plane: rows of dimers, eight to a cell. It is clean.", "series": [{"series": "surface segregation, as the dopant changes (crystal: Si; face: (001)-2×1; cover: none; strain: strained by +1.5% in its plane)", "what_changes": "the dopant", "here": "Te"}, {"series": "surface segregation, as the strain changes (dopant: Te; crystal: Si; face: (001)-2×1; cover: none)", "what_changes": "the strain", "here": "strained by +1.5% in its plane"}, {"series": "surface segregation, as the cover changes (dopant: Te; crystal: Si; face: (001)-2×1; strain: strained by +1.5% in its plane)", "what_changes": "the cover", "here": "none"}], "method": {"slab": "The slab has 14 atomic layers, and was built, before its strain, at the bulk's r²SCAN+rVV10 lattice constants. Its lowest two layers are held, as is the underside's ending of H. The top's reconstruction and cover were chosen, and weren't tested against others. The dopant was relaxed from the lattice's sites, and from those with four neighbours in the lattice also with one bond stretched. No other form, such as an interstitial, was searched for. For this record DFT relaxed all but the 64 held atoms of the slab's 256 (Si₂₂₃H₃₂Te), in a periodic cell of 15.61 by 15.61 Å at 90° (2.44 nm²) that is 30 Å high.", "dft": "Plane-wave PAW DFT in our DFT code, with a cutoff of 510 eV (around which the plane waves fade out), the single k-point (0.25, 0.25), Gaussian smearing of 0.02 eV and a dipole correction. Structures were converged on r²SCAN+rVV10's own forces, to 0.03 eV/Å unless a doubt says otherwise, by our optimiser, in which a learned potential only chooses the next point. Each energy is then a single point with a search for lower electronic states, magnetic ones included. The values in HSE06-D3(BJ), rev-vdW-DF2 and RPBE are such single points on r²SCAN+rVV10's structures, and not those methods' own minima or saddles. RPBE has no dispersion term, so can put a state that dispersion binds, as it does a large adsorbed molecule, far too high. The values on a finer k-mesh are single points on the same structures.", "search": "Each slab was relaxed by DFT from the built lattice, with no search for rebuilt forms, so a lower form may exist."}, "known_errors": ["This sort of step missed our check against measurements. Against 6 measured segregation enthalpies on Si(001) and Ge(001), r²SCAN+rVV10 was off by 0.29 eV on average (53% of their mean size), and too low in 4. On the same structures the error was 0.30 eV (53%) in HSE06-D3(BJ), 0.26 eV (47%) in rev-vdW-DF2, 0.28 eV (51%) in RPBE. Of 9 differences over 0.3 eV between those cases, r²SCAN+rVV10 had the right sign in 8, and was off by 0.39 eV (72%) on average. The references are all one laboratory's, from growth that may not have reached equilibrium, and no compound was checked.", "On our structures, mostly of non-metals, VASP's single points repeated 133 of r²SCAN+rVV10's barriers to 0.008 eV on average (1% of their mean size), and 159 reaction energies to 0.012 eV (1%). A finer k-mesh moved such values by under 0.01 eV on average (under 1%), and by 0.17 eV at most.", "Segregation energies can depend more on the k-mesh than that average, where the dopant gives a carrier. A dopant can also give its carrier to the surface's own states, and its energy then needn't have levelled off by the deep reference's layer.", "Energies are electronic ones, extrapolated to no smearing, with no zero-point, thermal or entropy terms and no spin–orbit coupling. They hold for this slab and coverage, and the slab's size wasn't varied for this case."], "doubts": ["Some of these results are doubtful; see the notes after them."], "values": [{"quantity": "segregation energy to the top atomic layer", "definition": "The neutral slab's energy with the Te atom there, less that with it in the ninth atomic layer, so it's negative where the shallower site is favoured. There is one Te atom to 244 Å² of the face, so neither state is the dilute bulk's.", "eV": {"r²SCAN+rVV10": -3.23, "HSE06-D3(BJ)": -3.31, "rev-vdW-DF2": -3.04, "RPBE": -3.13, "r²SCAN+rVV10 on a finer k-mesh": -3.1}, "agreement": "The slab's 3 methods with dispersion agree on the sign, and span 0.27 eV, or 8% of r²SCAN+rVV10's value. RPBE, without dispersion, has the same sign as r²SCAN+rVV10."}, {"quantity": "segregation energy to the second atomic layer", "definition": "As for the value before, at this site.", "eV": {"r²SCAN+rVV10": -1.28, "HSE06-D3(BJ)": -1.4, "rev-vdW-DF2": -1.08, "RPBE": -1.15, "r²SCAN+rVV10 on a finer k-mesh": -1.16}, "agreement": "The slab's 3 methods with dispersion agree on the sign, and span 0.32 eV, or 25% of r²SCAN+rVV10's value. RPBE, without dispersion, has the same sign as r²SCAN+rVV10."}, {"quantity": "segregation energy to the third atomic layer (between the dimer rows)", "definition": "As for the value before, at this site.", "eV": {"r²SCAN+rVV10": -0.79, "HSE06-D3(BJ)": -0.81, "rev-vdW-DF2": -0.68, "RPBE": -0.75, "r²SCAN+rVV10 on a finer k-mesh": -0.71}, "agreement": "The slab's 3 methods with dispersion agree on the sign, and span 0.13 eV, or 16% of r²SCAN+rVV10's value. RPBE, without dispersion, has the same sign as r²SCAN+rVV10."}, {"quantity": "segregation energy to the third atomic layer (under a dimer row)", "definition": "As for the value before, at this site.", "eV": {"r²SCAN+rVV10": -0.74, "HSE06-D3(BJ)": -0.77, "rev-vdW-DF2": -0.68, "RPBE": -0.69, "r²SCAN+rVV10 on a finer k-mesh": -0.67}, "agreement": "The slab's 3 methods with dispersion agree on the sign, and span 0.09 eV, or 12% of r²SCAN+rVV10's value. RPBE, without dispersion, has the same sign as r²SCAN+rVV10."}, {"quantity": "segregation energy to the fourth atomic layer (between the dimer rows)", "definition": "As for the value before, at this site.", "eV": {"r²SCAN+rVV10": -0.71, "HSE06-D3(BJ)": -0.74, "rev-vdW-DF2": -0.61, "RPBE": -0.65, "r²SCAN+rVV10 on a finer k-mesh": -0.65}, "agreement": "The slab's 3 methods with dispersion agree on the sign, and span 0.13 eV, or 18% of r²SCAN+rVV10's value. RPBE, without dispersion, has the same sign as r²SCAN+rVV10."}, {"quantity": "segregation energy to the fourth atomic layer (under a dimer row)", "definition": "As for the value before, at this site.", "eV": {"r²SCAN+rVV10": -1.71, "HSE06-D3(BJ)": -1.46, "rev-vdW-DF2": -1.33, "RPBE": -1.38, "r²SCAN+rVV10 on a finer k-mesh": -1.63}, "agreement": "The slab's 3 methods with dispersion agree on the sign, and span 0.38 eV, or 22% of r²SCAN+rVV10's value. RPBE, without dispersion, has the same sign as r²SCAN+rVV10."}, {"quantity": "segregation energy to the sixth atomic layer", "definition": "As for the value before, at this site.", "eV": {"r²SCAN+rVV10": -0.39, "HSE06-D3(BJ)": -0.44, "rev-vdW-DF2": -0.31, "RPBE": -0.35, "r²SCAN+rVV10 on a finer k-mesh": -0.33}, "agreement": "The slab's 3 methods with dispersion agree on the sign, and span 0.13 eV, or 33% of r²SCAN+rVV10's value. RPBE, without dispersion, has the same sign as r²SCAN+rVV10."}], "notes": ["HSE06-D3(BJ)'s values are less sure, since the program warned of the state “Te in the top atomic layer”, the state “Te in the second atomic layer”, the state “Te in the third atomic layer (between the dimer rows)”, the state “Te in the third atomic layer (under a dimer row)”, the state “Te in the fourth atomic layer (between the dimer rows)”, the state “Te in the fourth atomic layer (under a dimer row)”, the state “Te in the sixth atomic layer” and the state “Te in the ninth atomic layer” (dispersion reference change, gap may close).", "rev-vdW-DF2's values are less sure, since the program warned of the state “Te in the third atomic layer (between the dimer rows)” and the state “Te in the fourth atomic layer (between the dimer rows)” (unconfirmed state).", "In rev-vdW-DF2 the atoms' moments differ much from r²SCAN+rVV10's in the state “Te in the third atomic layer (under a dimer row)” and the state “Te in the ninth atomic layer”.", "RPBE's values are less sure, since the program warned of the state “Te in the third atomic layer (between the dimer rows)” and the state “Te in the fourth atomic layer (between the dimer rows)” (unconfirmed state).", "r²SCAN+rVV10 on a finer k-mesh's values are less sure, since the program warned of the state “Te in the third atomic layer (between the dimer rows)”, the state “Te in the third atomic layer (under a dimer row)”, the state “Te in the fourth atomic layer (between the dimer rows)” and the state “Te in the sixth atomic layer” (unconfirmed state, uncompensated moments).", "In r²SCAN+rVV10 on a finer k-mesh the atoms' moments differ much from r²SCAN+rVV10's in the state “Te in the third atomic layer (between the dimer rows)”, the state “Te in the fourth atomic layer (between the dimer rows)” and the state “Te in the sixth atomic layer”."], "states": {"about": "All of these are r²SCAN+rVV10's, unless a key names another method. An atom's number is its place in the cell, and a bonded neighbour is any atom within about 1.3 times the sum of the covalent radii, which at a saddle can be a mere contact. Bader's charges are left out where their basins were doubtful, and on a slab with covalent bonds between like atoms, where their signs can mislead. Löwdin's are on another scale, and are too positive by the electrons that their orbitals miss, as their mean shows. Atoms' moments are Hirshfeld's. A slab's gap and edges are those of the whole thin slab at its k-points, surface states and underside included, so they aren't the material's own. Those points omit Γ, so they can overstate even the slab's gap, and serve only to compare states. The dipole is the whole cell's, and is positive where its positive end is on top.", "each": [{"state": "Te in the top atomic layer", "formula": "Si₂₂₃H₃₂Te", "forms_relaxed_by_dft": 2, "bonded_neighbours_Å": {"Te11": "Si23 2.63, Si27 2.63, Si12 2.74"}, "loewdin_charges_e": {"Te11": 0.21, "mean of all atoms": 0.04}, "gap_eV": {"r²SCAN+rVV10": 0.47, "HSE06-D3(BJ)": 0.85}, "band_edges_from_the_vacuum_eV": {"r²SCAN+rVV10": {"highest_filled": -5.29, "lowest_empty": -4.81}, "HSE06-D3(BJ)": {"highest_filled": -5.46, "lowest_empty": -4.61}}, "dipole_e_Å": -0.35, "positions_Å": "Te11 8.42 7.80 24.56; Si12 11.16 7.80 24.64; Si23 7.95 5.71 23.04; Si27 7.95 9.90 23.04"}, {"state": "Te in the second atomic layer", "formula": "Si₂₂₃H₃₂Te", "forms_relaxed_by_dft": 6, "bonded_neighbours_Å": {"Te23": "Si39 2.60, Si38 2.66, Si11 2.69, Si7 2.71"}, "loewdin_charges_e": {"Te23": 0.43, "mean of all atoms": 0.04}, "moments_muB": {"cell": 0.0, "Si12": 0.53, "Si8": -0.49}, "gap_eV": {"r²SCAN+rVV10": 0.27, "HSE06-D3(BJ)": 0.54}, "band_edges_from_the_vacuum_eV": {"r²SCAN+rVV10": {"highest_filled": -5.15, "lowest_empty": -4.89}, "HSE06-D3(BJ)": {"highest_filled": -5.23, "lowest_empty": -4.7}}, "dipole_e_Å": -0.46, "positions_Å": "Si7 8.52 3.76 24.76; Si11 8.46 7.99 24.76; Te23 7.90 5.87 23.19; Si38 5.66 5.86 21.75; Si39 9.89 5.86 21.52"}, {"state": "Te in the third atomic layer (between the dimer rows)", "formula": "Si₂₂₃H₃₂Te", "forms_relaxed_by_dft": 3, "bonded_neighbours_Å": {"Te38": "Si58 2.67, Si54 2.67, Si23 2.71, Si22 2.71"}, "loewdin_charges_e": {"Te38": 0.39, "mean of all atoms": 0.04}, "moments_muB": {"cell": 0.0, "Si8": 0.19, "Si9": -0.19, "Si11": 0.17, "Si6": -0.17}, "gap_eV": {"r²SCAN+rVV10": 0.4, "HSE06-D3(BJ)": 0.53}, "band_edges_from_the_vacuum_eV": {"r²SCAN+rVV10": {"highest_filled": -5.06, "lowest_empty": -4.66}, "HSE06-D3(BJ)": {"highest_filled": -5.02, "lowest_empty": -4.5}}, "dipole_e_Å": -0.56, "positions_Å": "Si22 3.48 6.00 23.28; Si23 8.23 5.70 23.28; Te38 5.85 5.85 21.99; Si54 5.84 3.71 20.39; Si58 5.87 7.99 20.39"}, {"state": "Te in the third atomic layer (under a dimer row)", "formula": "Si₂₂₃H₃₂Te", "forms_relaxed_by_dft": 3, "bonded_neighbours_Å": {"Te39": "Si59 2.58, Si55 2.58, Si24 2.64, Si23 2.64"}, "loewdin_charges_e": {"Te39": 0.49, "mean of all atoms": 0.04}, "moments_muB": {"cell": 0.0, "Si8": -0.15, "Si11": -0.14, "Si9": 0.11, "Si6": 0.11}, "gap_eV": {"r²SCAN+rVV10": 0.13, "HSE06-D3(BJ)": 0.15}, "band_edges_from_the_vacuum_eV": {"r²SCAN+rVV10": {"highest_filled": -4.94, "lowest_empty": -4.81}, "HSE06-D3(BJ)": {"highest_filled": -4.85, "lowest_empty": -4.69}}, "dipole_e_Å": -0.51, "positions_Å": "Si23 7.81 5.77 23.29; Si24 11.70 5.93 23.29; Te39 9.75 5.85 21.50; Si55 9.74 3.66 20.14; Si59 9.76 8.05 20.14"}, {"state": "Te in the fourth atomic layer (between the dimer rows)", "formula": "Si₂₂₃H₃₂Te", "forms_relaxed_by_dft": 3, "bonded_neighbours_Å": {"Te58": "Si75 2.67, Si74 2.68, Si38 2.68, Si42 2.68"}, "loewdin_charges_e": {"Te58": 0.38, "mean of all atoms": 0.04}, "moments_muB": {"cell": 0.0, "Si11": 0.18, "Si9": -0.16, "Si8": 0.15, "Si6": -0.15}, "gap_eV": {"r²SCAN+rVV10": 0.33, "HSE06-D3(BJ)": 0.46}, "band_edges_from_the_vacuum_eV": {"r²SCAN+rVV10": {"highest_filled": -5.07, "lowest_empty": -4.74}, "HSE06-D3(BJ)": {"highest_filled": -5.03, "lowest_empty": -4.58}}, "dipole_e_Å": -0.71, "positions_Å": "Si38 5.84 5.61 22.10; Si42 5.84 9.99 22.10; Te58 5.88 7.80 20.55; Si74 3.76 7.80 18.90; Si75 7.98 7.80 18.90"}, {"state": "Te in the fourth atomic layer (under a dimer row)", "formula": "Si₂₂₃H₃₂Te", "forms_relaxed_by_dft": 3, "bonded_neighbours_Å": {"Te59": "Si76 2.54, Si75 2.55, Si39 3.10, Si43 3.10"}, "loewdin_charges_e": {"Te59": 0.07, "mean of all atoms": 0.04}, "moments_muB": {"cell": 0.0, "Si11": 0.42, "Si6": -0.14, "Si9": -0.14, "Si14": -0.14}, "gap_eV": {"r²SCAN+rVV10": 0.15, "HSE06-D3(BJ)": 0.24}, "band_edges_from_the_vacuum_eV": {"r²SCAN+rVV10": {"highest_filled": -4.86, "lowest_empty": -4.71}, "HSE06-D3(BJ)": {"highest_filled": -4.79, "lowest_empty": -4.55}}, "dipole_e_Å": -0.41, "positions_Å": "Si39 9.77 5.20 22.11; Si43 9.77 10.41 22.11; Te59 9.78 7.80 20.44; Si75 7.68 7.80 18.99; Si76 11.87 7.80 18.99"}, {"state": "Te in the sixth atomic layer", "formula": "Si₂₂₃H₃₂Te", "forms_relaxed_by_dft": 3, "bonded_neighbours_Å": {"Te87": "Si102 2.62, Si75 2.65, Si103 2.65, Si71 2.66"}, "loewdin_charges_e": {"Te87": 0.41, "mean of all atoms": 0.04}, "moments_muB": {"cell": 0.0, "Si11": 0.15, "Si1": -0.14, "Si8": 0.14, "Si3": 0.14}, "gap_eV": {"r²SCAN+rVV10": 0.28, "HSE06-D3(BJ)": 0.39}, "band_edges_from_the_vacuum_eV": {"r²SCAN+rVV10": {"highest_filled": -5.06, "lowest_empty": -4.78}, "HSE06-D3(BJ)": {"highest_filled": -5.02, "lowest_empty": -4.63}}, "dipole_e_Å": -1.07, "positions_Å": "Si71 7.75 3.67 19.25; Si75 7.78 8.03 19.24; Te87 7.76 5.86 17.73; Si102 5.64 5.85 16.19; Si103 9.96 5.85 16.27"}, {"state": "Te in the ninth atomic layer", "formula": "Si₂₂₃H₃₂Te", "forms_relaxed_by_dft": 3, "bonded_neighbours_Å": {"Te139": "Si151 2.64, Si155 2.65, Si122 2.66, Si123 2.68"}, "loewdin_charges_e": {"Te139": 0.37, "mean of all atoms": 0.04}, "moments_muB": {"cell": 0.0, "Si2": -0.11}, "gap_eV": {"r²SCAN+rVV10": 0.11, "HSE06-D3(BJ)": 0.13}, "band_edges_from_the_vacuum_eV": {"r²SCAN+rVV10": {"highest_filled": -5.03, "lowest_empty": -4.92}, "HSE06-D3(BJ)": {"highest_filled": -4.93, "lowest_empty": -4.8}}, "dipole_e_Å": -1.31, "positions_Å": "Si122 5.62 7.81 15.18; Si123 10.01 7.80 15.25; Te139 7.82 7.80 13.70; Si151 7.81 5.63 12.20; Si155 7.81 9.98 12.19"}]}, "notes_on_the_results": {"doubts": ["As DFT relaxed the state “Te in the top atomic layer”, Te11–Si39 and Te11–Si43 parted.", "As DFT relaxed the state “Te in the fourth atomic layer (under a dimer row)”, Si7–Si39 and Si15–Si43 formed.", "The slab is bonded otherwise in the state “Te in the fourth atomic layer (under a dimer row)” than in “Te in the ninth atomic layer” (Si8–Si39 and Si16–Si43 formed), so the energy between them includes that rebuilding.", "In the deep reference the dopant's electrons are spread out, while with the dopant in a shallower site they're trapped on one or two other atoms. That value includes this trapping, which a hybrid tends to favour.", "The program warned of the electronic state or energy of the state “Te in the third atomic layer (between the dimer rows)” (unconfirmed state).", "The program warned of the electronic state or energy of the state “Te in the third atomic layer (under a dimer row)” (unconfirmed state).", "The program warned of the electronic state or energy of the state “Te in the fourth atomic layer (between the dimer rows)” (unconfirmed state)."]}, "run_times": ["r²SCAN+rVV10 relaxation in our DFT code, with the learned potential PET-MAD choosing the steps, 45 runs (256 atoms): 169 to 1,582 s each on 16 vCPUs (AMD EPYC, Intel Xeon).", "r²SCAN+rVV10 single point in our DFT code, with a search for lower electronic states, 44 runs (256 atoms): 377 to 5,178 s each on 16 vCPUs (AMD EPYC, AMD EPYC 9755, Intel Xeon, Intel Xeon 6975P-C, Intel Xeon Platinum 8488C).", "a run of our DFT code that needed more memory (256 atoms): 459 s on 16 vCPUs (AMD EPYC).", "r²SCAN+rVV10 single point in our DFT code, with a search for lower electronic states, 2 runs (256 atoms): 808 to 1,782 s each on 32 vCPUs (AMD EPYC).", "rev-vdW-DF2 single point in our DFT code, with a search for lower electronic states, 8 runs (256 atoms): 351 to 1,350 s each on 16 vCPUs (AMD EPYC, Intel Xeon).", "RPBE single point in our DFT code, with a search for lower electronic states, 8 runs (256 atoms): 199 to 993 s each on 16 vCPUs (AMD EPYC, Intel Xeon).", "HSE06-D3(BJ) single point in our DFT code, with a search for lower electronic states, 8 runs (256 atoms): 33 to 69 s each on one H100.", "r²SCAN+rVV10 single point in our DFT code, with a search for lower electronic states, 7 runs (256 atoms): 661 to 1,917 s each on 60 vCPUs (AMD EPYC).", "a run of our DFT code that needed more memory (256 atoms): 1,263 s on 60 vCPUs (AMD EPYC)."]}